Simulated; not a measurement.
{"formula": "RhV3O9", "space_group": "C2/c", "property": "band gap under pressure", "method": {"name": "r²SCAN, from cells of slightly less and more volume with the shape and atoms relaxed, at 0 K", "program": "dft", "known_error": "In our tests of r²SCAN on nine mostly stiff crystals without moments, the gap's dE/d ln V was on average 1.0 eV from the measured one and its dE/dP 7 meV per GPa, though a soft crystal's error per GPa can be many times that."}, "caution": "The crystal's structure or ground state is in some doubt; see the notes after the results.", "values": {"gap_slope_with_pressure_meV_per_GPa": -43.3, "gap_slope_with_log_volume_eV": 1.88, "least_direct_gap_slope_with_log_volume_eV": 1.55, "hydrostatic_bulk_modulus_GPa": 43.4}, "structure": {"cell": {"a": 13.935, "b": 6.967, "c": 9.969, "beta": 125.88}, "sites": [["Rh", "4c", 0.25, 0.25, 0], ["V", "4e", 0, 0.4777, 0.25], ["V", "8f", 0.1231, 0.101, 0.1824], ["O", "4a", 0, 0, 0], ["O", "8f", 0.075, 0.3292, 0.1974], ["O", "8f", 0.1002, 0.3889, 0.9119], ["O", "8f", 0.1611, 0.0361, 0.8431], ["O", "8f", 0.2353, 0.1239, 0.1666]], "relaxed_in": "r²SCAN", "starting_structure": "a calculated one from the Alexandria database"}, "ground_state": {"method": "r²SCAN", "program": "dft", "energy_above_hull_meV_per_atom": 5, "band_gap_eV": 0.97, "magnetic_order": "none"}, "notes_on_the_results": {"notes": ["With 2% less and more volume (steps of 0.02 in ln V), and the shape and atoms relaxed, the pressure changes by +0.87 and −0.87 GPa, which is a bulk modulus of 43.4 GPa. Each 1% of volume changes a by 0.46%, b by 0.10% and c by 0.47%, and the angles too.", "The r²SCAN gap changes by −37 meV when squeezed and by +38 meV when stretched, so dE/d ln V is 1.88 eV and dE/dP is −43.3 meV per GPa.", "The least direct gap changes by −31 meV when squeezed and by +31 meV when stretched, so its dE/d ln V is 1.55 eV and its dE/dP is −35.8 meV per GPa.", "The remaining notes are on the crystal's structure and ground state.", "In our tests on compounds of Rh, Ir, Pd, Pt or Au with oxygen or a halogen, so narrow a gap in r²SCAN was typically 45 to 65% narrower than HSE06's, which may itself be too wide."]}, "run_times": {"this_property": ["r²SCAN relaxation in a fixed cell, 7 runs (26 atoms, 108 k-points): from 20 s (2 steps) to 45 s (5 steps) on 16 vCPUs (AMD EPYC), summing to 3.9 min.", "r²SCAN single point with band energies, 3 runs (26 atoms): from 11 s (30 k-points, bands at 29 k-points) to 17 s (60 k-points, bands at 48 k-points) on 16 vCPUs (AMD EPYC), summing to 44 s.", "Together these used 74 vCPU-minutes."]}}